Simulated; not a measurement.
{"material": "amorphous SiO₂/largely crystalline HfO₂ with an oxide layer of Sn, at 3.6×10¹⁴ cations/cm²", "family": "thinner and thicker dipole layers between amorphous silica and largely crystalline hafnia", "design": {"dopant": "Sn", "codopant": null, "share": 50, "cations": 4}, "added_cations_1e14_per_cm2": {"Sn": 3.63}, "method": "Learned potentials made this structure. NEP89 quenched the two films, and PET-MAD relaxed them, and then, with every mass set to 25 u, melted the middle of the stack at 5000 K, held it at 3200 K for 4.5 ps, cooled it to 1400 K in 9 ps and then to 100 K, and relaxed it. r²SCAN at 500 eV (PAW, Γ point, dipole correction) then relaxed it for up to 12 steps, towards 0.12 eV/Å. Atoms tagged 0 stayed where the potentials put them, and those tagged 2 moved as one body. The undoped stacks' and crystalline oxides' values were calculated beforehand in the DFT code, with the same PAW files. A threshold shift is the vacuum step of a blank, which is the same stack with a layer of HfO₂, less this stack's. The blank's layer has as many cations as this one. What HSE06 adds to the blank is taken from a blank with eight. No cell was tested for whether bonds still join the silica to the hafnia.", "check_against_measurements": "At this dose the method failed its check. With La, Al and Y, mean shifts from the blank were 0.165 V off, where predicting no shift gives 0.166, though the three came out in the measured order. From the stack with no layer, which wasn't the check's zero, they were 0.05 V off. The measured values were interpolated or scaled from other doses, and the other elements and quantities are unchecked at this one. No measured shift was compared for Sn.", "limits": "There is no silicon channel, gate metal or fixed charge, and the layer was put at the interface by hand. The potentials have no explicit long-range electrostatics. PET-MAD's energies favour large dipoles more than r²SCAN's do, so it probably exaggerates differences between layers. The slab's free faces can set its gap. The melt's height is fixed by an assumed volume for each oxide, which the added thickness mostly repeats.", "note": "This is one small glass. Its step scatters from glass to glass by 0.6 to 1.2 V, depending on the layer, so only the mean of many is a prediction. A state's shares are as the DFT code divides it among the atoms, and another division would give other shares.", "zero_of_the_shifts": "The blank only adds HfO₂ to HfO₂, which should shift nothing, yet its vacuum step lies 0.21 ± 0.05 V from that of the stack with no layer, for an unknown cause. So the zero of these shifts is unsure by about that much, and those from the blank were mostly more negative than the measured ones. This layer's mean shift is negative from the blank and positive from the stack with no layer, so the calculation doesn't show which way it moves a threshold.", "threshold_shift_of_all_cells_V": {"mean": -0.082, "standard_error": 0.066, "cells": 118, "mean_from_the_stack_with_no_layer": 0.111}, "r2SCAN": {"vacuum_step_hafnia_less_silica_eV": -1.17, "slab_gap_eV": 1.655, "highest_filled_state_shares": {"O": 0.96, "Si": 0.0, "Hf": 0.04, "Sn": 0.0}, "lowest_empty_state_shares": {"O": 0.55, "Si": 0.01, "Hf": 0.03, "Sn": 0.41}, "threshold_shift_V": -0.372, "largest_force_left_eV_per_angstrom": 0.965, "dopants": {"Sn": {"effective_coordination_number": 4.7, "oxygen_bond_angstrom": 2.001, "share_of_its_oxygens_on_Si": 0.41, "share_of_its_oxygens_on_Hf": 0.65}}, "Si_O_Si_bridges": 41, "oxygens_on_one_Si": 14, "O_O_bonds": 0}, "structure_from_the_learned_potentials": {"cell_angstrom": [10.5, 10.5, 28.0], "elements": "O Si Si Si O O O Si O O O O O O O Si O O Si Si O O Si O O Si O O Si O Si O Si O Si O O O Si O O O O O Si Si O O O Si O O O O Si O O Si O O O O O Si O Si O Si Si Si O O O O O Hf O Hf O O Hf Hf Hf Hf Hf O O O Hf O O O O Hf O Hf O O O O O O O O O O O O O Hf O Hf Hf O Hf Hf O O O O Hf Hf O O O Hf O O Hf O Hf Hf Hf O O O Hf O O O O Hf O O O O Sn Sn Sn O O O O O O Sn", "tags": "111010100110101011000100100011101000011111101111011010101000010100111010111121111111212121222221221212221222122122211111211122211122221122122121111111111111", "positions_angstrom": [[10.017, 10.008, 13.878], [6.812, 8.937, 10.534], [0.243, 0.648, 13.0], [6.634, 8.382, 7.458], [2.69, 3.943, 14.152], [3.826, 2.789, 8.773], [1.476, 9.025, 15.76], [9.465, 2.589, 8.226], [0.504, 2.255, 7.762], [8.535, 6.349, 13.02], [9.679, 1.002, 11.853], [0.215, 10.23, 7.719], [5.459, 8.39, 11.245], [9.564, 5.928, 6.038], [3.345, 2.196, 11.656], [0.152, 10.073, 6.084], [7.483, 2.378, 11.639], [5.263, 3.65, 10.85], [8.408, 1.641, 5.789], [4.251, 2.934, 7.233], [5.741, 6.997, 7.46], [1.463, 10.309, 12.348], [5.97, 5.375, 7.381], [7.142, 5.053, 6.317], [7.027, 5.621, 11.095], [5.689, 0.572, 6.051], [8.088, 7.968, 6.915], [10.138, 7.206, 8.349], [9.065, 2.387, 11.32], [2.201, 4.667, 11.498], [5.772, 5.037, 10.279], [8.391, 1.663, 7.424], [4.282, 2.466, 10.35], [6.766, 9.087, 8.9], [2.854, 0.858, 6.097], [1.548, 0.157, 5.424], [4.211, 0.313, 5.381], [1.348, 0.666, 9.912], [0.326, 7.168, 9.809], [2.017, 6.022, 15.874], [8.022, 7.972, 10.934], [0.063, 5.04, 14.116], [4.356, 5.85, 10.125], [4.683, 4.481, 6.934], [9.002, 5.41, 14.279], [3.976, 8.491, 11.907], [4.04, 9.004, 13.449], [9.244, 2.274, 9.733], [3.076, 2.492, 6.172], [2.864, 4.695, 15.607], [9.824, 6.267, 10.726], [6.43, 4.784, 8.816], [1.81, 6.513, 9.74], [9.149, 4.119, 7.829], [8.366, 6.483, 11.444], [2.651, 0.53, 7.707], [3.181, 7.078, 12.006], [9.586, 7.378, 6.815], [9.504, 0.503, 5.39], [8.792, 3.213, 5.39], [6.974, 1.133, 5.2], [9.829, 3.688, 11.82], [6.045, 9.573, 6.545], [1.616, 9.838, 10.829], [5.433, 1.809, 7.088], [8.686, 4.574, 6.335], [0.744, 2.027, 13.67], [6.416, 1.167, 11.569], [2.878, 5.968, 10.853], [1.196, 0.878, 8.341], [5.334, 1.215, 10.349], [10.424, 8.464, 5.918], [8.356, 5.138, 18.837], [6.696, 7.856, 17.113], [1.252, 2.677, 19.11], [5.091, 6.568, 17.366], [10.224, 1.305, 20.985], [1.575, 1.966, 17.336], [5.227, 2.519, 19.003], [8.288, 7.893, 19.163], [4.061, 2.305, 13.623], [8.484, 6.673, 17.448], [6.723, 9.108, 18.718], [5.383, 1.284, 17.397], [6.724, 5.084, 22.373], [0.048, 5.915, 17.892], [4.975, 9.036, 22.738], [4.933, 2.359, 15.66], [4.975, 7.668, 21.267], [7.991, 4.162, 14.507], [3.219, 3.834, 20.787], [6.724, 6.552, 20.979], [10.227, 3.834, 20.79], [10.223, 5.083, 22.376], [3.222, 1.305, 20.982], [6.176, 3.975, 15.309], [4.971, 3.787, 22.738], [1.476, 9.033, 22.739], [4.429, 5.22, 15.842], [10.223, 6.553, 20.983], [7.232, 10.322, 11.226], [1.476, 3.786, 22.75], [1.473, 0.976, 22.8], [8.474, 0.979, 22.799], [2.954, 0.934, 14.684], [8.47, 6.231, 22.797], [6.731, 3.832, 20.79], [4.975, 0.977, 22.792], [0.569, 8.68, 10.382], [4.974, 2.418, 21.266], [6.731, 9.081, 20.784], [10.137, 4.136, 18.734], [1.473, 7.668, 21.264], [1.472, 6.23, 22.797], [8.474, 7.67, 21.265], [1.247, 7.371, 17.084], [6.742, 5.357, 16.886], [5.038, 10.347, 18.852], [2.496, 3.554, 16.695], [3.552, 8.078, 16.942], [10.224, 10.33, 22.37], [3.376, 9.24, 18.659], [7.272, 0.376, 17.984], [10.498, 0.588, 17.25], [3.225, 6.554, 20.983], [6.726, 10.333, 22.369], [10.226, 9.082, 20.783], [2.97, 0.459, 17.503], [6.591, 4.055, 18.685], [8.569, 2.628, 19.126], [1.473, 2.421, 21.274], [8.476, 2.422, 21.272], [3.223, 10.329, 22.369], [8.479, 3.788, 22.748], [5.055, 5.286, 18.802], [1.747, 7.981, 18.947], [3.223, 5.082, 22.374], [6.727, 1.304, 20.979], [8.353, 0.503, 15.63], [4.975, 6.23, 22.8], [8.477, 9.036, 22.74], [3.381, 9.661, 15.216], [3.223, 9.081, 20.782], [9.838, 8.259, 16.972], [8.894, 6.381, 15.547], [4.966, 7.881, 19.112], [6.788, 9.961, 14.436], [10.07, 9.794, 15.785], [8.685, 1.664, 17.296], [5.319, 3.812, 13.582], [5.704, 1.028, 13.047], [5.266, 10.182, 15.914], [3.157, 9.359, 10.785], [6.962, 2.774, 16.991], [10.145, 3.082, 17.016], [1.01, 3.878, 12.888]]}, "structure_after_r2SCAN": {"cell_angstrom": [10.5, 10.5, 28.0], "elements": "O Si Si Si O O O Si O O O O O O O Si O O Si Si O O Si O O Si O O Si O Si O Si O Si O O O Si O O O O O Si Si O O O Si O O O O Si O O Si O O O O O Si O Si O Si Si Si O O O O O Hf O Hf O O Hf Hf Hf Hf Hf O O O Hf O O O O Hf O Hf O O O O O O O O O O O O O Hf O Hf Hf O Hf Hf O O O O Hf Hf O O O Hf O O Hf O Hf Hf Hf O O O Hf O O O O Hf O O O O Sn Sn Sn O O O O O O Sn", "tags": "111010100110101011000100100011101000011111101111011010101000010100111010111121111111212121222221221212221222122122211111211122211122221122122121111111111111", "positions_angstrom": [[9.994, 10.301, 13.928], [6.839, 8.905, 10.514], [0.34, 0.797, 12.973], [6.634, 8.382, 7.458], [2.674, 4.165, 14.2], [3.826, 2.789, 8.773], [1.485, 9.232, 15.725], [9.465, 2.589, 8.226], [0.504, 2.255, 7.762], [8.554, 6.522, 13.018], [9.785, 1.133, 11.83], [0.215, 10.23, 7.719], [5.498, 8.365, 11.252], [9.564, 5.928, 6.038], [3.399, 2.222, 11.609], [0.152, 10.073, 6.084], [7.521, 2.35, 11.714], [5.343, 3.616, 10.845], [8.408, 1.641, 5.789], [4.251, 2.934, 7.233], [5.741, 6.997, 7.46], [1.473, 10.336, 12.364], [5.97, 5.375, 7.381], [7.142, 5.053, 6.317], [7.108, 5.563, 11.122], [5.689, 0.572, 6.051], [8.088, 7.968, 6.915], [10.138, 7.206, 8.349], [9.087, 2.48, 11.324], [2.238, 4.701, 11.545], [5.831, 5.028, 10.296], [8.391, 1.663, 7.424], [4.349, 2.464, 10.305], [6.766, 9.087, 8.9], [2.854, 0.858, 6.097], [1.548, 0.157, 5.424], [4.211, 0.313, 5.381], [1.363, 0.671, 9.918], [0.368, 7.173, 9.785], [2.07, 6.186, 16.032], [8.054, 7.928, 10.821], [0.094, 5.276, 14.142], [4.402, 5.824, 10.178], [4.683, 4.481, 6.934], [9.044, 5.706, 14.344], [4.016, 8.507, 11.896], [4.063, 9.027, 13.439], [9.209, 2.352, 9.745], [3.076, 2.492, 6.172], [2.915, 4.889, 15.676], [9.912, 6.277, 10.765], [6.43, 4.784, 8.816], [1.852, 6.499, 9.716], [9.149, 4.119, 7.829], [8.423, 6.486, 11.424], [2.651, 0.53, 7.707], [3.19, 7.112, 11.993], [9.586, 7.378, 6.815], [9.504, 0.503, 5.39], [8.792, 3.213, 5.39], [6.974, 1.133, 5.2], [9.758, 3.802, 11.885], [6.045, 9.573, 6.545], [1.648, 9.853, 10.836], [5.433, 1.809, 7.088], [8.686, 4.574, 6.335], [0.952, 2.177, 13.571], [6.499, 1.134, 11.505], [2.911, 5.989, 10.847], [1.196, 0.878, 8.341], [5.396, 1.199, 10.328], [10.424, 8.464, 5.918], [8.375, 5.451, 18.884], [6.74, 8.174, 17.174], [1.275, 2.997, 19.156], [5.128, 6.894, 17.366], [10.26, 1.629, 21.07], [1.554, 2.226, 17.443], [5.214, 2.881, 19.098], [8.323, 8.196, 19.207], [3.916, 2.58, 13.536], [8.5, 6.978, 17.49], [6.777, 9.399, 18.804], [5.274, 1.604, 17.662], [6.76, 5.408, 22.458], [0.08, 6.203, 17.971], [5.011, 9.36, 22.822], [5.392, 2.268, 15.477], [5.011, 7.992, 21.352], [8.041, 4.443, 14.593], [3.255, 4.157, 20.872], [6.759, 6.876, 21.064], [10.263, 4.157, 20.875], [10.259, 5.406, 22.461], [3.257, 1.628, 21.067], [6.257, 4.25, 15.333], [5.007, 4.11, 22.823], [1.512, 9.356, 22.824], [4.479, 5.376, 15.883], [10.258, 6.876, 21.068], [7.282, 10.266, 11.278], [1.512, 4.11, 22.835], [1.509, 1.299, 22.885], [8.509, 1.303, 22.884], [3.174, 1.05, 14.682], [8.506, 6.554, 22.882], [6.766, 4.155, 20.875], [5.01, 1.301, 22.877], [0.638, 8.666, 10.395], [5.01, 2.742, 21.351], [6.767, 9.405, 20.869], [10.15, 4.446, 18.842], [1.509, 7.991, 21.349], [1.508, 6.553, 22.882], [8.51, 7.993, 21.35], [1.279, 7.616, 17.17], [6.781, 5.691, 16.899], [5.09, 10.661, 19.005], [2.637, 3.628, 16.652], [3.547, 8.361, 16.971], [10.26, 10.653, 22.455], [3.42, 9.511, 18.777], [7.24, 0.68, 17.912], [10.413, 0.902, 17.118], [3.261, 6.877, 21.068], [6.762, 10.656, 22.454], [10.262, 9.406, 20.868], [3.016, 0.789, 17.663], [6.603, 4.438, 18.792], [8.601, 2.929, 19.182], [1.509, 2.744, 21.358], [8.512, 2.746, 21.356], [3.259, 10.653, 22.454], [8.515, 4.111, 22.833], [5.063, 5.637, 18.808], [1.788, 8.299, 18.989], [3.258, 5.405, 22.459], [6.763, 1.627, 21.064], [8.277, 0.905, 15.508], [5.011, 6.553, 22.885], [8.513, 9.36, 22.825], [3.404, 9.718, 15.162], [3.259, 9.405, 20.867], [9.883, 8.571, 17.093], [8.99, 6.749, 15.561], [5.012, 8.202, 19.132], [6.476, 11.203, 14.832], [10.098, 9.971, 15.784], [8.652, 2.027, 17.353], [5.302, 3.954, 13.635], [5.71, 1.063, 12.998], [5.27, 10.204, 15.999], [3.204, 9.416, 10.811], [6.912, 3.137, 17.118], [10.156, 3.397, 17.087], [0.941, 4.082, 12.897]]}, "run_times": ["melt and quench of 2 cells with the learned potential PET-MAD, 64 runs (156 atoms): 2,024 to 5,084 s each on 4 vCPUs (AMD EPYC, Intel Xeon).", "r²SCAN relaxation, 128 runs (156 atoms): 91 to 918 s each on 16 vCPUs (AMD EPYC, Intel Xeon).", "HSE06 single point, 4 runs (156 atoms): 401 to 711 s each on 16 vCPUs (AMD EPYC, Intel Xeon)."]}